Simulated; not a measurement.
{"formula": "CaMnSb2", "space_group": "P4/nmm", "property": "phonon spectrum", "method": {"name": "harmonic phonons by finite displacements in r²SCAN+rVV10", "program": "Our DFT code for the forces and phonopy 4.13 for the interpolation, with our own scripts for the force constants and sums", "known_error": "In our tests of r²SCAN, 11 of 136 crystals with a measured structure had an imaginary mode, and in 7 crystals whose lowest mode was at 20i to 73i cm⁻¹, VASP's lay within 9 cm⁻¹ of it."}, "notes": ["The force constants are from frozen waves at 7 distinct wavevectors, on a superlattice that is at least 12 Å across.", "The electrons are smeared by 0.15 eV, which weakens any anomaly that comes from the Fermi surface.", "The zone's boundary is listed only where a wave doubles the cell.", "The k-points can move a metal's low modes far: in our tests a denser mesh raised one by half in one metal, and made a large imaginary one real in another.", "The dispersion's lines are in the reciprocal axes of the conventional cell, and run from Γ up to the wave that doubles the primitive cell. A point with * is interpolated, which is least sure for the lowest branches, and can make a real mode imaginary.", "A negative frequency is an imaginary one.", "The values leave out spin–orbit coupling.", "The remaining notes are on the crystal's structure and ground state.", "r²SCAN+rVV10 can give a metal moments that are too large, or that the real one lacks, and can choose the wrong order."], "caution": "Some of these results are doubtful; see the notes after them.", "values": {"has_imaginary_modes": true, "most_imaginary_frequency_cm-1": -73, "most_imaginary_at": "Z", "highest_frequency_cm-1": 219, "optical_frequencies_at_gamma_cm-1": [-73, -73, 53, 53, 65, 71, 78, 78, 124, 138, 138, 141, 141, 165, 183, 184, 184, 189, 192, 192, 219], "frequencies_at_zone_boundary_cm-1": {"Z": [-73, -73, 35, 35, 35, 35, 47, 48, 65, 80, 80, 126, 139, 139, 140, 140, 166, 173, 184, 184, 192, 192, 202, 219], "X": [60, 60, 76, 76, 79, 79, 112, 112, 117, 117, 125, 125, 144, 144, 163, 163, 169, 169, 180, 180, 184, 184, 206, 206], "R": [62, 62, 74, 74, 76, 76, 112, 112, 119, 119, 125, 125, 144, 144, 164, 164, 168, 168, 181, 181, 184, 184, 206, 206], "M": [64, 64, 72, 72, 76, 76, 80, 80, 102, 102, 117, 117, 147, 147, 151, 151, 163, 163, 171, 171, 193, 193, 208, 208], "A": [64, 64, 72, 72, 77, 77, 80, 80, 102, 102, 118, 118, 147, 147, 151, 151, 162, 162, 171, 171, 194, 194, 208, 208]}, "dispersion_cm-1": {"(ζ, 0, 0)": {"ζ = 0": [-73, -73, 0, 0, 0, 53, 53, 65, 71, 78, 78, 124, 138, 138, 141, 141, 165, 183, 184, 184, 189, 192, 192, 219], "ζ = 1/8*": [-41, -37, 26, 28, 40, 62, 63, 64, 68, 79, 90, 120, 139, 140, 143, 144, 165, 180, 184, 185, 187, 191, 192, 217], "ζ = 1/4*": [42, 49, 60, 66, 73, 74, 83, 86, 88, 89, 105, 117, 140, 141, 152, 152, 166, 175, 178, 183, 189, 191, 193, 214], "ζ = 3/8*": [54, 65, 67, 68, 81, 81, 103, 108, 113, 114, 117, 120, 142, 143, 158, 161, 168, 171, 176, 183, 186, 186, 200, 210], "ζ = 1/2": [60, 60, 76, 76, 79, 79, 112, 112, 117, 117, 125, 125, 144, 144, 163, 163, 169, 169, 180, 180, 184, 184, 206, 206]}, "(ζ, ζ, 0)": {"ζ = 0": [-73, -73, 0, 0, 0, 53, 53, 65, 71, 78, 78, 124, 138, 138, 141, 141, 165, 183, 184, 184, 189, 192, 192, 219], "ζ = 1/8*": [-21, 30, 37, 54, 58, 59, 61, 70, 83, 87, 92, 119, 139, 143, 144, 147, 164, 178, 182, 184, 188, 189, 194, 216], "ζ = 1/4*": [51, 54, 62, 68, 75, 77, 90, 95, 98, 115, 122, 122, 142, 149, 152, 154, 160, 172, 174, 177, 187, 195, 198, 210], "ζ = 3/8*": [61, 65, 73, 73, 76, 76, 86, 102, 104, 112, 113, 126, 145, 152, 152, 154, 157, 166, 171, 172, 191, 193, 205, 208], "ζ = 1/2": [64, 64, 72, 72, 76, 76, 80, 80, 102, 102, 117, 117, 147, 147, 151, 151, 163, 163, 171, 171, 193, 193, 208, 208]}, "(0, 0, ζ)": {"ζ = 0": [-73, -73, 0, 0, 0, 53, 53, 65, 71, 78, 78, 124, 138, 138, 141, 141, 165, 183, 184, 184, 189, 192, 192, 219], "ζ = 1/8*": [-73, -73, 9, 9, 13, 51, 51, 65, 70, 78, 78, 124, 138, 138, 140, 140, 165, 180, 184, 184, 192, 192, 192, 219], "ζ = 1/4*": [-73, -73, 18, 18, 25, 47, 47, 65, 65, 79, 79, 125, 138, 138, 140, 140, 165, 176, 184, 184, 192, 192, 197, 219], "ζ = 3/8*": [-73, -73, 27, 27, 37, 42, 42, 57, 65, 80, 80, 125, 139, 139, 140, 140, 165, 174, 184, 184, 192, 192, 201, 219], "ζ = 11/24*": [-73, -73, 32, 32, 37, 37, 44, 51, 65, 80, 80, 126, 139, 139, 140, 140, 166, 173, 184, 184, 192, 192, 202, 219], "ζ = 1/2": [-73, -73, 35, 35, 35, 35, 47, 48, 65, 80, 80, 126, 139, 139, 140, 140, 166, 173, 184, 184, 192, 192, 202, 219]}}, "density_of_states": {"bin_width_cm-1": 20, "percent_of_modes": [0, 1, 6, 17, 8, 12, 5, 16, 14, 13, 6], "percent_imaginary": 0.6}, "mean_frequency_cm-1": null, "zero_point_energy_meV_per_atom": null, "vibrational_entropy_J_per_K_mol_atoms": null, "isochoric_heat_capacity_J_per_K_mol_atoms": null}, "structure": {"origin_choice": 2, "cell": {"a": 4.317, "c": 10.989}, "sites": [["Ca", "2c", 0.25, 0.25, 0.2741], ["Mn", "2a", 0.75, 0.25, 0], ["Sb", "2b", 0.75, 0.25, 0.5], ["Sb", "2c", 0.25, 0.25, 0.8457]], "relaxed_in": "r²SCAN+rVV10", "starting_structure": "a calculated one from the Materials Project"}, "ground_state": {"method": "r²SCAN+rVV10", "program": "our DFT code", "energy_above_hull_meV_per_atom": 0, "magnetic_order": "antiferromagnetic"}, "notes_on_the_results": {"notes": ["The imaginary modes weren't calculated again with more k-points, although too few can make one where the bands are steep.", "There are imaginary modes at 2 of the 7 wavevectors that were calculated. The lowest calculated mode is 73i cm⁻¹ at Z. It has 97% of its kinetic energy on Sb, and moves the atoms mostly perpendicular to c. Sb moves furthest. So in r²SCAN the crystal would distort at 0 K, but that functional can invent such a mode in a magnetic metal. In our test it gave a stable ferromagnet (hcp Co) a mode of about 250i cm⁻¹ in two codes, where PBEsol has a real one at 266 cm⁻¹.", "The sums over the modes don't count as values, since they need every mode to be real. With every imaginary mode, which is 0.6% of all, taken as a real one of the same size, the sums over the zone give a mean frequency of 129 cm⁻¹, a zero-point energy of 23.9 meV per atom, and at 298 K an entropy of 39.6 and a heat capacity of 24.1 J/(K·mol of atoms). The lowest gap in the spectrum runs from 128 to 138 cm⁻¹.", "It's calculated as a metal, without LO–TO splitting, so if the real crystal has a gap, the top of each band of modes may be too low.", "The forces are those of its calculated antiferromagnetic order at 0 K."]}, "run_times": {"this_property": ["Our DFT code, r²SCAN+rVV10 single point, 31 runs (spin-polarised): from 19 s (8 atoms, 512 k-points) to 6.7 min (32 atoms, 128 k-points) on 16 vCPUs (AMD EPYC), summing to 90 min.", "phonopy, phonon spectrum and thermal properties from given force constants (8 atoms): 2 s on 4 vCPUs (AMD EPYC).", "phonopy, phonon density of states from given force constants (8 atoms): 1 s on 4 vCPUs (AMD EPYC).", "phonopy, phonon dispersion from given force constants (8 atoms): 2 s on 4 vCPUs (AMD EPYC).", "Together these used 24 vCPU-hours."]}}